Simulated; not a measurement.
{"material": "amorphous Al₆₀Ti₄₀ oxide", "nominal_atomic_percent": {"Al": 22.22, "O": 62.96, "Ti": 14.81}, "how_its_cells_were_made": "The learned potential PET-MAD-S 1.6 cooled 6 melts of about 99 atoms (starting temperature 3000 to 3500 K) at 65 to 77 K/ps, with its pressure corrected to DFT's, to 45% of their starting temperature, and then to 300 K in a few ps. VASP, in r²SCAN+rVV10 without spin, then relaxed each glass's atoms and volume at 0 K. Springs kept the hot anions from pairing. So fast a quench leaves more disorder than a real glass has, and the composition may really crystallise or unmix.", "cell": "Number 3 of 6. One cell's values scatter about the glass's.", "atoms_in_the_cell": {"Al": 22, "O": 61, "Ti": 14}, "structure": {"method": "A learned potential's quench, last relaxed in r²SCAN+rVV10 by our DFT code.", "cubic_cell_side_angstrom": 10.128, "positions_angstrom": {"Al": [[1.62, 8.39, 4.62], [3.68, 1.9, 4.1], [2.38, 7.8, 0.26], [4.87, 9.67, 5.65], [5.08, 2.04, 8.92], [4.11, 3.33, 1.38], [1.4, 3.68, 2.59], [6.19, 4.18, 3.28], [7.79, 0.52, 9.23], [9.19, 6.44, 3.59], [9.24, 5.08, 0.82], [2.14, 5.04, 10.05], [3.47, 0.16, 10.06], [5.94, 1.17, 1.83], [9.11, 7.86, 0.73], [9.71, 9.12, 7.85], [7.68, 3.61, 8.65], [1.79, 5.81, 5.15], [3.46, 6.07, 2.7], [6.3, 6.47, 1.46], [0.85, 1.47, 9.16], [7.8, 9.23, 3.2]], "O": [[7.46, 0.93, 0.87], [6.96, 2.64, 2.53], [1.39, 2.4, 7.77], [3.24, 4.77, 5.77], [3.94, 0.1, 4.25], [4.66, 3.17, 7.41], [1.21, 9.97, 5.55], [7.88, 7.63, 4.06], [3.34, 9.15, 1.45], [5.0, 7.13, 2.42], [3.06, 4.54, 8.65], [6.39, 9.39, 8.84], [3.54, 1.15, 8.5], [9.86, 3.81, 2.02], [3.02, 1.98, 5.86], [8.81, 6.46, 9.53], [2.27, 7.35, 6.03], [0.77, 8.4, 0.59], [4.61, 4.63, 2.48], [7.21, 5.34, 2.41], [1.89, 2.27, 3.6], [9.53, 6.48, 1.86], [3.0, 7.62, 3.64], [7.55, 2.99, 6.01], [1.81, 6.75, 8.83], [8.05, 3.86, 0.22], [9.9, 7.49, 7.3], [8.57, 0.21, 4.41], [0.47, 4.83, 9.79], [4.35, 1.94, 2.42], [1.27, 9.59, 3.24], [5.0, 3.54, 10.0], [9.35, 1.6, 9.75], [2.81, 6.28, 1.02], [5.74, 6.26, 9.9], [8.6, 0.3, 7.35], [8.74, 8.99, 9.35], [6.13, 9.75, 2.79], [9.07, 9.15, 2.0], [2.41, 3.67, 1.11], [7.28, 7.8, 0.88], [5.0, 0.98, 0.29], [7.16, 7.34, 7.12], [1.81, 0.88, 0.42], [9.88, 1.36, 2.43], [5.39, 8.13, 5.03], [6.2, 0.59, 5.96], [6.18, 5.23, 4.97], [3.6, 9.39, 6.8], [6.87, 2.01, 8.58], [1.03, 10.05, 8.2], [6.5, 4.67, 7.83], [0.88, 4.87, 6.44], [9.85, 2.23, 5.4], [4.49, 6.55, 7.61], [8.93, 5.03, 4.65], [0.51, 7.02, 4.4], [2.06, 5.09, 3.46], [9.0, 4.36, 7.74], [5.16, 2.97, 4.56], [3.35, 8.69, 9.23]], "Ti": [[0.0, 5.97, 8.22], [0.64, 9.97, 1.63], [6.71, 7.0, 5.45], [5.84, 3.72, 6.05], [2.75, 3.61, 7.0], [8.54, 2.38, 1.4], [7.89, 1.09, 5.88], [7.0, 7.79, 9.04], [4.33, 8.8, 2.93], [3.11, 7.65, 7.63], [9.4, 3.95, 5.95], [0.48, 1.06, 4.21], [4.97, 5.08, 8.72], [2.36, 0.69, 7.01]]}}, "density": {"method": "The volume that VASP's r²SCAN+rVV10 gave after the learned potential's quench.", "known_error": "It was 4% from the measured density (root mean square) in 45 oxide glasses and dense films.", "g_per_cm3": 3.58}, "thermal_conductivity": {"method": "Calculated by the harmonic theory of Allen and Feldman, in r²SCAN+rVV10 without spin, by our plane-wave PAW DFT code. That relaxed the cell's atoms again at its volume, to 0.003 eV/Å, and found its force constants by perturbation theory, at 500 eV and Γ. They were interpolated to 4×4×4 wavevectors, with the long-ranged forces of the Born charges. A mode's diffusivity sums its couplings to the others by the heat flux, and we gave that sum's delta function a Gaussian's standard deviation of 1.4 meV, which is four spacings of the lower half of the modes. The modes have Bose–Einstein statistics, and the structure is frozen at every temperature. Anharmonicity, the long free paths of sound waves, any electrons' heat and a film's interfaces are left out.", "known_error": "It usually reads low, and it failed its check on films. For about 55 bulk oxide glasses at room temperature, it gave a median 0.8 of the measured value, and 0.65 to 1.1 for eight in ten. About a quarter of those were measured as diffusivities, which we multiplied by our own heat capacities. For 19 oxide and nitride films the median was 0.8 too, but that range was 0.5 to 1.6, and it predicted the changes between one laboratory's films no better than assuming none. In–Zn and In–Ga–Zn oxides read 0.45 to 0.75, and no oxide of Hf or Zr could be checked. Other temperatures are nearly unchecked, and the cold values can be much lower still, as Si₃N₄'s was at 100 K.", "at_300_k_w_per_m_k": 1.44, "along_x_y_and_z_at_300_k_w_per_m_k": [1.3, 1.53, 1.47], "by_temperature_w_per_m_k": {"100 K": 0.56, "150 K": 0.884, "200 K": 1.13, "250 K": 1.31, "300 K": 1.44, "400 K": 1.6, "500 K": 1.7, "600 K": 1.75}}, "dielectric_response": {"method": "Perturbation theory in r²SCAN+rVV10 by our DFT code, on a shifted 2×2×2 mesh, with the ions' part from the harmonic modes at Γ. One soft mode can dominate that part in a cell.", "known_error": "These weren't themselves checked against measurements. In 356 oxide cells both constants were a median 2% above those of a method in VASP, whose static constant erred by about 25% against measured oxides. That one was 1.6 to 1.8 times too high for five of nine films with much La or Zr, and only 0.4 to 0.6 of the four highest measured constants, those of Nb₂O₅, SrTa₂O₆, LaLuO₃ and a bismuth borate.", "electronic_dielectric_constant": 3.93, "static_dielectric_constant": 14.4, "mean_born_charges_e": {"Al": 3.1, "O": -2.16, "Ti": 4.52}}, "run_times": ["r²SCAN+rVV10 relaxation, perturbation theory with a field and Allen–Feldman sums in our DFT code (97 atoms): 424 s on 16 vCPUs (AMD EPYC)."]}